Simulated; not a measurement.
{"formula": "Ca4Mn2O7", "space_group": "Cmce", "property": "surface energy and band edges", "of": {"face": "(0 0 1)", "termination": "O, with Ca2MnO2 at 0.78 Å beneath it as cut"}, "method": {"name": "r²SCAN+U (U = 1.7 eV on Mn) on a slab, with HSE06 for the band edges that are marked so", "program": "dft", "known_error": "Magnets with a gap are untested, and on ten faces of other crystals ionisation energies were on average 0.8 eV too low in r²SCAN and 0.4 eV off in HSE06, and up to 1.7 and 1.1 too low. No slab in those tests had a U."}, "notes": ["The slab was started in the crystal's magnetic order, and no other was tried at the face.", "The moments are sizes, for each element's outermost atoms, however deep those lie. Each is within a sphere whose radius is about 0.4 of its atom's shortest bond, so a change in that bond at the face changes the value by that alone.", "The cut breaks 12.4 Ca–O (2.58 Å) and 6.2 Mn–O (2.02 Å) bonds per nm², for the two new faces together.", "In the slab's middle, the orbitals that have a U started from the crystal's own filling. Near its faces they went on from a thinner slab's, which had started from that too. The free atoms were slightly shaken. The outer ions' other fillings weren't searched, and one may lie lower.", "The slab is bare and stoichiometric. A learned potential (PET-OMat) chose its cut and starting positions, from which r²SCAN+U relaxed it, with its middle held. A reconstruction may have been missed.", "The remaining notes are on the crystal's structure and ground state.", "In our tests on oxides, the gap in r²SCAN with a U missed measured ones by 0.5 eV on average, and was about as often too wide as too narrow.", "r²SCAN+U can choose the wrong magnetic order, or give one to a crystal that really has none."], "caution": "Some of these results are doubtful; see the notes after them.", "structure": {"cell": {"a": 12.224, "b": 5.266, "c": 10.055}, "sites": [["Ca", "16g", 0.1516, 0.2128, 0.1246], ["Mn", "8f", 0, 0.2297, 0.376], ["O", "4a", 0, 0, 0], ["O", "8f", 0, 0.0853, 0.6998], ["O", "16g", 0.1604, 0.2297, 0.3809]], "relaxed_in": "r²SCAN+U (U = 1.7 eV on Mn)", "starting_structure": "a calculated one from the Materials Project", "slab": {"atoms": 78, "thickness_A": 30.2, "surface_cell": {"a": 5.27, "b": 6.65, "gamma": 66.7}}}, "values": {"surface_energy_J_per_m2": 0.8, "ionisation_energy_eV": 4.81, "electron_affinity_eV": 2.47, "ionisation_energy_hse06_eV": 5.48, "electron_affinity_hse06_eV": 1.76, "gap_at_face_eV": 2.34, "tensile_surface_stress_averaged_over_directions_N_per_m": 1.7, "outer_atoms_move_out_from_slab_middle_A": {"O": 0.0}, "moment_within_spheres_of_topmost_atoms_μB": {"Mn": 3.08}, "their_moment_within_spheres_in_the_crystal_μB": {"Mn": 3.06}}, "ground_state": {"method": "r²SCAN+U", "program": "dft", "energy_above_hull_meV_per_atom": 28, "magnetic_order": "antiferromagnetic"}, "notes_on_the_results": {"notes": ["In HSE06 the crystal and the slab may have their open shells in different states, so its band edges are less sure."]}, "run_times": {"this_property": ["The learned potential PET-OMat, first guess at the structure, which DFT may not use (26 atoms): 13 s on 4 vCPUs (Intel Xeon).", "The learned potential PET-OMat, screening and relaxations of candidate slabs, 4 runs: from 52 s (at most 96 atoms, 1 face) to 5.5 min (at most 200 atoms, 8 faces) on 16 vCPUs, summing to 12 min.", "r²SCAN+U relaxation in a fixed cell, 9 runs (spin-polarised): from 41 s (26 atoms, 48 k-points, 6 steps) to 4.3 min (78 atoms, 12 k-points, cell with vacuum, 7 steps) on 16 vCPUs, summing to 19 min.", "r²SCAN+U single point, 3 runs (26 atoms, spin-polarised): from 86 s (32 k-points) to 2.6 min (40 k-points) on 4 vCPUs (Intel Xeon), summing to 5.8 min.", "r²SCAN+U single point, 9 runs (spin-polarised, cell with vacuum): from 21 s (52 atoms, 6 k-points) to 3.9 min (78 atoms, 8 k-points) on 16 vCPUs, summing to 15 min.", "r²SCAN+U single point with band energies, 3 runs (spin-polarised, cell with vacuum): from 4.2 min (78 atoms, 16 k-points, bands at 29 k-points) to 5.6 min (78 atoms, 8 k-points, bands at 22 k-points) on 16 vCPUs, summing to 15 min.", "r²SCAN+U single point with band energies (26 atoms, 24 k-points, bands at 1 k-point, spin-polarised): 83 s on 4 vCPUs (Intel Xeon).", "HSE06 single point with band energies (26 atoms, 24 k-points, bands at 2 k-points, spin-polarised): 2.6 min on 16 vCPUs (Intel Xeon).", "HSE06 single point, 2 runs (52 atoms, 6 k-points, spin-polarised, cell with vacuum): 28 to 79 min each on 16 vCPUs.", "HSE06 single point (78 atoms, 3 k-points, spin-polarised, cell with vacuum): 76 min on 32 vCPUs (Intel Xeon).", "Together these used 87 vCPU-hours.", "These runs were for 3 cuts of its faces together."]}}